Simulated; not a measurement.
{"formula": "Fe5Ni6Cu", "space_group": "Cmmm", "property": "plasma frequency and Fermi velocity", "method": {"name": "r²SCAN", "program": "The DFT code and BoltzTraP2 26.3.1", "known_error": "In our tests on 28 metals, its plasma frequencies missed the measured ones by 13% in the median and were mostly too high, most of all in the magnets Fe and FeSn, at 1.7 and 2.6 times the measured."}, "notes": ["BoltzTraP2 interpolated the bands from 1687 irreducible k-points. The sums over the Fermi surface are at 300 K, without spin–orbit coupling. The plasma frequency is Drude's, unscreened. All electrons are taken to have one mean free path λ, which isn't calculated. Correlations that make electrons heavier are left out.", "These are the figures of the magnetic order that is given, and can change much with that order.", "The remaining notes are on the crystal's structure and ground state.", "r²SCAN puts the magnetic metals Cr, Fe and Co too low in energy beside many of their compounds, so one that has been made can seem unstable, most of all where that element is among its competing phases.", "r²SCAN can give a metal moments that are too large, or that the real one lacks, and can choose the wrong order."], "structure": {"cell": {"a": 3.586, "b": 10.813, "c": 6.922}, "sites": [["Fe", "2a", 0, 0, 0], ["Fe", "4i", 0, 0.3308, 0], ["Fe", "4j", 0, 0.3383, 0.5], ["Ni", "4l", 0, 0.5, 0.2498], ["Ni", "8n", 0, 0.1677, 0.2556], ["Cu", "2d", 0, 0, 0.5]], "relaxed_in": "r²SCAN", "starting_structure": "a calculated one from the Alexandria database"}, "values": {"plasma_frequency_eV": 5.88, "rms_fermi_velocity_1e5_m_per_s": 5.04, "resistivity_times_mean_free_path_1e-16_ohm_m2": 10.4, "lowest_plasma_frequency_eV": 5.78, "highest_plasma_frequency_eV": 5.98, "resistivity_times_mean_free_path_along_best_axis_1e-16_ohm_m2": 8.91, "resistivity_times_mean_free_path_along_worst_axis_1e-16_ohm_m2": 12.0, "spin_polarisation_of_current_percent": 75}, "ground_state": {"method": "r²SCAN", "program": "dft", "energy_above_hull_meV_per_atom": 30, "magnetic_order": "ferromagnetic"}, "notes_on_the_results": {"notes": ["The plasma frequency is 5.98 eV along a, 5.88 along c and 5.78 along b, with a root mean square of 5.88.", "The resistivity times λ is 8.91 × 10⁻¹⁶ Ω m² along a, 10.8 along b and 12.0 along c, with a harmonic mean of 10.4.", "The mean plasma frequency is 5.50 eV for the majority spin and 2.08 eV for the minority spin, which add in squares. In these sums the two spins have 0.13 and 0.45 states per eV and atom, with root-mean-square velocities of 9.90 and 2.02 × 10⁵ m/s. With one relaxation time, the current's spin polarisation is 75%, in favour of the majority spin."]}, "run_times": {"this_property": ["r²SCAN single point with band energies, 17 runs (12 atoms, 750 k-points, spin-polarised): from 32 s (bands at 160 k-points) to 52 s (bands at 281 k-points) on 16 vCPUs (AMD EPYC), summing to 11 min.", "BoltzTraP2, band interpolation and Boltzmann transport, 4 runs (12 atoms): from 34 s (19 bands, 672 irreducible k-points) to 51 s (19 bands, 1,687 irreducible k-points) on 4 vCPUs (Intel Xeon), summing to 2.7 min.", "Together these used 3.2 vCPU-hours."]}}